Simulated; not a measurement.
{"formula": "AlN", "space_group": "P6_3mc", "property": "the bulk modulus, at the volume where the RPA's energy is least", "method": {"name": "the RPA on the bulk modulus, starting from the crystal as relaxed in r²SCAN", "program": "VASP 6.6.1; our DFT code", "by_quantity": ["bulk modulus: RPA"], "in_general": "Exact exchange plus correlation in the random-phase approximation (RPA), on r²SCAN's orbitals, at five volumes, without vibrations. The ground state's own method gives the curve's shape. Against measurements listed by Goldzak et al. (2022) and Levämäki et al. (2014), it missed on average by 2% for seven simple insulators, 4% for ten nonmagnetic transition metals and 7% for five soft metals. r²SCAN missed by 3, 8 and 6%. VASP gives the exchange and correlation energies, or our DFT code for a soft metal, and in a check the other repeats them. Our own scripts choose the cells, combine and extrapolate the runs, and fit the curve.", "caveats": ["The correlation of the outer core of aluminium is left out. In our earlier tests, on PBE's orbitals, that left the volume too large by 0.7% in AlP, 1.1% in AlN and 2.5% in AlAs, and the error allows for it.", "The error is judged from the energies' scatter and their changes with the settings, and from the error of the volume, on which a modulus depends steeply. It leaves out the RPA's own error."]}, "notes": ["VASP calculated the energy by the RPA, with exact exchange, on r²SCAN's orbitals, at 8.52, 9.41, 10.40, 11.50 and 12.71 Å³ per atom. The cell's shape changes as it does under a slight pressure in r²SCAN. At each volume, r²SCAN relaxed the atoms.", "The correlation of the outer core of aluminium is left out. In our earlier tests, on PBE's orbitals, that left the volume too large by 0.7% in AlP, 1.1% in AlN and 2.5% in AlAs, and the error allows for it.", "The error is judged from the energies' scatter and their changes with the settings, and from the error of the volume, on which a modulus depends steeply. It leaves out the RPA's own error. The calculations went as far as 100 k-points."], "structure": {"cell": {"a": 3.107, "c": 4.978}, "sites": [["Al", "2b", "1/3", "2/3", 0], ["N", "2b", "1/3", "2/3", 0.3816]], "relaxed_in": "r²SCAN", "starting_structure": "a measured one from the Crystallography Open Database"}, "values": {"bulk_modulus_by_the_RPA_in_GPa": 206}, "notes_on_the_results": {"notes": ["Bulk modulus by the RPA: 206 ± 10 GPa, at zero pressure and without vibrations. That is at 10.57 Å³ per atom, where its energy is least.", "From the same cells r²SCAN gives 210 GPa, at its own 10.40 Å³ per atom, and 197 at the RPA's volume. The two methods' own moduli differ by no more than the error, so this doesn't settle which is the larger.", "At those volumes the RPA's energy lies 362, 95, 0, 45 and 201 meV per atom above the lowest of them, and r²SCAN's figures are 307, 72, 0, 64 and 241.", "r²SCAN's curve is scaled and tilted to fit the RPA's energies, which scatter about it by 2.3 meV per atom. The symmetry is kept, so nothing here tests whether the crystal is stable."], "on_the_method": {"uncertainty_of_the_calculation": {"bulk modulus": "10 GPa"}}}, "run_times": {"this_calculation": ["Our DFT code, r²SCAN relaxation in a fixed cell, 7 runs (4 atoms, 1,152 k-points): from 5 s to 24 s (both of those: 3 steps) on 4 vCPUs (Intel Xeon), summing to 93 s."]}}